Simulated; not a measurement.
{"series": "Pt adatoms at steps of Hf", "what_changes": "the step", "about": "These values are gathered from the members' own records, and the series may have further members that aren't given here. A pair of members is compared in the methods that have both. The methods disagree on it if two put it in opposite orders, each by more than any stated margin, and it's otherwise too close to tell if one is within that margin. Signs are counted likewise. A percentage is null where the mean size is within the margin. Agreement between methods doesn't show that they're right.", "quantities": [{"quantity": "barrier for hopping along the step's foot, in eV", "methods_and_checks": ["Plane-wave PAW in the DFT code. Sites and paths were searched on a learned potential that was corrected to each member's first method, and were converged in every semilocal one, while any hybrid's values are single points. The steps lie only four to six rows apart, and wider terraces weren't tried. That, the slab's thinness and its k-mesh can each move a small value by a large part of itself. A barrier for hopping is the highest saddle on the lowest route that was found from the adatom's lowest site to a copy of it, less that site's energy. Against 5 measured barriers along steps, r²SCAN+rVV10's median error is 35% (0.27 eV), and against 10 measured Ehrlich–Schwoebel barriers it is 0.15 eV (120% of their mean size), with 0.68 eV the worst. PBEsol's are 39% and 136%, and RPBE's 30% and 98%. Always guessing the median measured value would err by 18% and 0.05 eV (44%), so both miss our marks. It was noticed afterwards that one measured descent probably counts from a trap at the step's brink. Counted so, r²SCAN+rVV10's median error falls to 0.10 eV (85%), which still misses. Real steps have kinks, at which descent can be easier."], "members": [{"member": "a B step (with a triangular microfacet) of Hf(0001)", "note": "Its own record lists a doubt.", "PBEsol": 0.193, "r²SCAN+rVV10": 0.267, "RPBE": 0.211}, {"member": "an A step (with a square microfacet) of Hf(0001)", "note": "Its own record lists a doubt.", "PBEsol": 0.69, "r²SCAN+rVV10": 0.767, "RPBE": 0.668}], "agreement": {"margin": 0.02, "all methods": {"on_each_member's_sign": {"agree": 2, "disagree": 0}, "on_each_pair's_order": {"agree": 1, "disagree": 0}}, "r²SCAN+rVV10 against PBEsol": {"on_each_member's_sign": {"agree": 2, "disagree": 0}, "on_each_pair's_order": {"agree": 1, "disagree": 0}, "mean_difference": 0.0755, "mean_absolute_difference_as_percent_of_the_mean_size": 17.1, "mean_absolute_difference_in_changes_between_members_as_percent_of_their_mean_size": 0.6}, "RPBE against PBEsol": {"on_each_member's_sign": {"agree": 2, "disagree": 0}, "on_each_pair's_order": {"agree": 1, "disagree": 0}, "mean_difference": -0.002, "mean_absolute_difference_as_percent_of_the_mean_size": 4.5, "mean_absolute_difference_in_changes_between_members_as_percent_of_their_mean_size": 8.0}}}, {"quantity": "Ehrlich–Schwoebel barrier, by a hop, in eV", "methods_and_checks": ["Plane-wave PAW in the DFT code. Sites and paths were searched on a learned potential that was corrected to each member's first method, and were converged in every semilocal one, while any hybrid's values are single points. The steps lie only four to six rows apart, and wider terraces weren't tried. That, the slab's thinness and its k-mesh can each move a small value by a large part of itself. An Ehrlich–Schwoebel barrier is the descent's saddle less that of the terrace's hop. Against 5 measured barriers along steps, r²SCAN+rVV10's median error is 35% (0.27 eV), and against 10 measured Ehrlich–Schwoebel barriers it is 0.15 eV (120% of their mean size), with 0.68 eV the worst. PBEsol's are 39% and 136%, and RPBE's 30% and 98%. Always guessing the median measured value would err by 18% and 0.05 eV (44%), so both miss our marks. It was noticed afterwards that one measured descent probably counts from a trap at the step's brink. Counted so, r²SCAN+rVV10's median error falls to 0.10 eV (85%), which still misses. Real steps have kinks, at which descent can be easier."], "members": [{"member": "a B step (with a triangular microfacet) of Hf(0001)", "note": "Its own record lists a doubt.", "PBEsol": 1.197, "r²SCAN+rVV10": 1.139, "RPBE": 0.962}, {"member": "an A step (with a square microfacet) of Hf(0001)", "note": "Its own record lists a doubt.", "PBEsol": 1.062, "r²SCAN+rVV10": 0.977, "RPBE": 0.827}], "agreement": {"margin": 0.02, "all methods": {"on_each_member's_sign": {"agree": 2, "disagree": 0}, "on_each_pair's_order": {"agree": 1, "disagree": 0}}, "r²SCAN+rVV10 against PBEsol": {"on_each_member's_sign": {"agree": 2, "disagree": 0}, "on_each_pair's_order": {"agree": 1, "disagree": 0}, "mean_difference": -0.0715, "mean_absolute_difference_as_percent_of_the_mean_size": 6.3, "mean_absolute_difference_in_changes_between_members_as_percent_of_their_mean_size": 20.0}, "RPBE against PBEsol": {"on_each_member's_sign": {"agree": 2, "disagree": 0}, "on_each_pair's_order": {"agree": 1, "disagree": 0}, "mean_difference": -0.235, "mean_absolute_difference_as_percent_of_the_mean_size": 20.8, "mean_absolute_difference_in_changes_between_members_as_percent_of_their_mean_size": 0.0}}}, {"quantity": "Ehrlich–Schwoebel barrier, by exchange, in eV", "methods_and_checks": ["Plane-wave PAW in the DFT code. Sites and paths were searched on a learned potential that was corrected to each member's first method, and were converged in every semilocal one, while any hybrid's values are single points. The steps lie only four to six rows apart, and wider terraces weren't tried. That, the slab's thinness and its k-mesh can each move a small value by a large part of itself. An Ehrlich–Schwoebel barrier is the descent's saddle less that of the terrace's hop. Against 5 measured barriers along steps, r²SCAN+rVV10's median error is 35% (0.27 eV), and against 10 measured Ehrlich–Schwoebel barriers it is 0.15 eV (120% of their mean size), with 0.68 eV the worst. PBEsol's are 39% and 136%, and RPBE's 30% and 98%. Always guessing the median measured value would err by 18% and 0.05 eV (44%), so both miss our marks. It was noticed afterwards that one measured descent probably counts from a trap at the step's brink. Counted so, r²SCAN+rVV10's median error falls to 0.10 eV (85%), which still misses. Real steps have kinks, at which descent can be easier."], "members": [{"member": "a B step (with a triangular microfacet) of Hf(0001)", "note": "Its own record lists a doubt.", "PBEsol": 0.319, "r²SCAN+rVV10": 0.34, "RPBE": 0.47}, {"member": "an A step (with a square microfacet) of Hf(0001)", "note": "Its own record lists a doubt.", "PBEsol": 0.471, "r²SCAN+rVV10": 0.502, "RPBE": 0.7}], "agreement": {"margin": 0.02, "all methods": {"on_each_member's_sign": {"agree": 2, "disagree": 0}, "on_each_pair's_order": {"agree": 1, "disagree": 0}}, "r²SCAN+rVV10 against PBEsol": {"on_each_member's_sign": {"agree": 2, "disagree": 0}, "on_each_pair's_order": {"agree": 1, "disagree": 0}, "mean_difference": 0.026, "mean_absolute_difference_as_percent_of_the_mean_size": 6.6, "mean_absolute_difference_in_changes_between_members_as_percent_of_their_mean_size": 6.6}, "RPBE against PBEsol": {"on_each_member's_sign": {"agree": 2, "disagree": 0}, "on_each_pair's_order": {"agree": 1, "disagree": 0}, "mean_difference": 0.19, "mean_absolute_difference_as_percent_of_the_mean_size": 48.1, "mean_absolute_difference_in_changes_between_members_as_percent_of_their_mean_size": 51.3}}}, {"quantity": "energy at the step's foot, from the terrace, in eV", "methods_and_checks": ["Plane-wave PAW in the DFT code. Sites and paths were searched on a learned potential that was corrected to each member's first method, and were converged in every semilocal one, while any hybrid's values are single points. The steps lie only four to six rows apart, and wider terraces weren't tried. That, the slab's thinness and its k-mesh can each move a small value by a large part of itself. It is negative where the step's foot binds the adatom more strongly than the terrace does. It wasn't checked against measurements."], "members": [{"member": "a B step (with a triangular microfacet) of Hf(0001)", "note": "Its own record lists a doubt.", "PBEsol": -0.418, "r²SCAN+rVV10": -0.512, "RPBE": -0.221}, {"member": "an A step (with a square microfacet) of Hf(0001)", "note": "Its own record lists a doubt.", "PBEsol": -0.564, "r²SCAN+rVV10": -0.673, "RPBE": -0.365}], "agreement": {"margin": 0.02, "all methods": {"on_each_member's_sign": {"agree": 2, "disagree": 0}, "on_each_pair's_order": {"agree": 1, "disagree": 0}}, "r²SCAN+rVV10 against PBEsol": {"on_each_member's_sign": {"agree": 2, "disagree": 0}, "on_each_pair's_order": {"agree": 1, "disagree": 0}, "mean_difference": -0.102, "mean_absolute_difference_as_percent_of_the_mean_size": 20.7, "mean_absolute_difference_in_changes_between_members_as_percent_of_their_mean_size": 10.3}, "RPBE against PBEsol": {"on_each_member's_sign": {"agree": 2, "disagree": 0}, "on_each_pair's_order": {"agree": 1, "disagree": 0}, "mean_difference": 0.198, "mean_absolute_difference_as_percent_of_the_mean_size": 40.3, "mean_absolute_difference_in_changes_between_members_as_percent_of_their_mean_size": 1.4}}}, {"quantity": "adsorption energy at the step's foot, in eV", "methods_and_checks": ["Plane-wave PAW in the DFT code. Sites and paths were searched on a learned potential that was corrected to each member's first method, and were converged in every semilocal one, while any hybrid's values are single points. The steps lie only four to six rows apart, and wider terraces weren't tried. That, the slab's thinness and its k-mesh can each move a small value by a large part of itself. An adsorption energy is from the clean slab and the free atom, and is negative where the atom binds. Against 26 measured adsorption energies of metal atoms, nearly all on metals, r²SCAN+rVV10's median error is 26% (0.53 eV; always guessing the measured median gives 15%), and it binds too strongly in 21. That misses our mark of 10%."], "members": [{"member": "a B step (with a triangular microfacet) of Hf(0001)", "note": "Its own record lists a doubt.", "PBEsol": -8.428, "r²SCAN+rVV10": -8.297, "RPBE": -7.111}, {"member": "an A step (with a square microfacet) of Hf(0001)", "note": "Its own record lists a doubt.", "PBEsol": -8.604, "r²SCAN+rVV10": -8.508, "RPBE": -7.273}], "agreement": {"margin": 0.02, "all methods": {"on_each_member's_sign": {"agree": 2, "disagree": 0}, "on_each_pair's_order": {"agree": 1, "disagree": 0}}, "r²SCAN+rVV10 against PBEsol": {"on_each_member's_sign": {"agree": 2, "disagree": 0}, "on_each_pair's_order": {"agree": 1, "disagree": 0}, "mean_difference": 0.114, "mean_absolute_difference_as_percent_of_the_mean_size": 1.3, "mean_absolute_difference_in_changes_between_members_as_percent_of_their_mean_size": 19.9}, "RPBE against PBEsol": {"on_each_member's_sign": {"agree": 2, "disagree": 0}, "on_each_pair's_order": {"agree": 1, "disagree": 0}, "mean_difference": 1.32, "mean_absolute_difference_as_percent_of_the_mean_size": 15.5, "mean_absolute_difference_in_changes_between_members_as_percent_of_their_mean_size": 8.0}}}]}